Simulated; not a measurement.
{"formula": "C2H6NaO3PSe", "space_group": "P2_1/c", "property": "band gap under pressure", "method": {"name": "r²SCAN+rVV10, from cells of slightly less and more volume with the shape and atoms relaxed, at 0 K", "program": "dft", "known_error": "In our tests of r²SCAN on nine mostly stiff crystals without moments, the gap's dE/d ln V was on average 1.0 eV from the measured one and its dE/dP 7 meV per GPa, though a soft crystal's error per GPa can be many times that."}, "notes": ["Its molecules, chains or layers are only weakly bound to one another, so the modulus, and any slope per GPa, is rough.", "The remaining notes are on the crystal's structure and ground state.", "The gap in r²SCAN+rVV10 is typically 20 to 30% too narrow, by our tests."], "values": {"gap_slope_with_pressure_meV_per_GPa": -176, "gap_slope_with_log_volume_eV": 1.42, "least_direct_gap_slope_with_log_volume_eV": 1.42, "hydrostatic_bulk_modulus_GPa": 8.1}, "structure": {"cell": {"a": 10.811, "b": 8.912, "c": 6.524, "beta": 93.95}, "sites": [["Na", "4e", 0.0266, 0.2203, 0.4136], ["H", "4e", 0.2503, 0.0953, 0.3486], ["H", "4e", 0.1741, 0.5777, 0.782], ["H", "4e", 0.3269, -0.0431, 0.2066], ["H", "4e", 0.3382, 0.1953, 0.6503], ["H", "4e", 0.452, 0.1688, 0.8613], ["H", "4e", 0.4874, 0.1211, 0.607], ["C", "4e", 0.2374, 0.4919, 0.7322], ["C", "4e", 0.4144, 0.126, 0.7139], ["P", "4e", 0.165, 0.5165, 0.3393], ["O", "4e", 0.1008, 0.6616, 0.3768], ["O", "4e", 0.1035, 0.0936, 0.6918], ["O", "4e", 0.1878, 0.0803, 0.0472], ["Se", "4e", 0.3542, 0.5798, 0.2484]], "relaxed_in": "r²SCAN+rVV10", "starting_structure": "a measured one from the Crystallography Open Database"}, "ground_state": {"method": "r²SCAN+rVV10", "program": "dft", "energy_above_hull_meV_per_atom": 128, "band_gap_eV": 4.27, "magnetic_order": "none"}, "notes_on_the_results": {"notes": ["With 2% less and more volume (steps of 0.02 in ln V), and the shape and atoms relaxed, the pressure changes by +0.16 and −0.16 GPa, which is a bulk modulus of 8.1 GPa. Each 1% of volume changes a by −0.12%, b by 0.73% and c by 0.41%, and the angles too.", "The r²SCAN+rVV10 gap changes by −31 meV when squeezed and by +26 meV when stretched, so dE/d ln V is 1.42 eV and dE/dP is −175.7 meV per GPa.", "The gap stays direct, so the least direct gap has nearly the same slope.", "The remaining notes are on the crystal's structure and ground state.", "Its volume ends 8% smaller than in the measured structure from which it began. The calculation leaves out thermal and zero-point expansion."]}, "run_times": {"this_property": ["r²SCAN+rVV10 relaxation in a fixed cell, 9 runs (56 atoms, 72 k-points): from 25 s (1 step) to 82 s (8 steps) on 16 vCPUs, summing to 9.7 min.", "r²SCAN+rVV10 single point with band energies, 3 runs (56 atoms, bands at 38 k-points): from 16 s to 20 s (both of those: 16 k-points) on 16 vCPUs (AMD EPYC), summing to 56 s.", "Together these used 2.8 vCPU-hours."]}}